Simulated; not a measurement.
{"formula": "In", "space_group": "I4/mmm", "property": "lattice thermal conductivity", "of": {"temperature_K": 300}, "method": {"name": "the phonons' Boltzmann equation by relaxation times, with three-phonon and isotope scattering but none by electrons, and wave-like tunnelling between branches, on forces from r²SCAN", "program": "The DFT code and phono3py 4.13, with our own scripts for the force constants", "known_error": "In our tests near 300 K, some in PBEsol, crystals that were too anharmonic for this method or had imaginary modes came out at 0.3 to 4 times the measured value."}, "notes": ["As calculated, the crystal has no gap, or one of under 0.1 eV. Heat that electrons carry, which is most of a good metal's, is left out, and so is their scattering of phonons.", "Wavevectors q are in the reciprocal axes of the conventional cell."], "caution": "Some of these results are doubtful; see the notes after them.", "structure": {"cell": {"a": 3.286, "c": 4.871}, "sites": [["In", "2a", 0, 0, 0]], "relaxed_in": "r²SCAN", "starting_structure": "a measured one from the Crystallography Open Database"}, "values": {"conductivity_W_per_m_K": null}, "ground_state": {"method": "r²SCAN", "program": "dft", "energy_above_hull_meV_per_atom": 0, "magnetic_order": "none"}, "notes_on_the_results": {"notes": ["The conductivity isn't settled, since the fitted force constants give imaginary phonons, among them a long sound wave of 4i cm⁻¹ at q = (3/29, 0, 0) (in the Brillouin zone of I4/mmm), which may be the fit's error or a real instability.", "With the imaginary modes simply left out, phono3py gives 0.53 W/(m K) at 300 K, as a mean over directions, with principal values from 0.45 to 0.57. That is by relaxation times and tunnelling, and without four-phonon scattering. It may be far off, and counts as no value. In our test in DFT, five real crystals with modes of up to 110i cm⁻¹ came out at 0.3 to 1.9 times their measured conductivities.", "A separate calculation of its harmonic spectrum, by frozen waves, found no imaginary mode at its own wavevectors."]}, "run_times": {"this_property": ["Drawing of randomly displaced supercells: 1 s on 4 vCPUs (AMD EPYC).", "r²SCAN single point, 76 runs: from 12 s (16 atoms, 90 k-points) to 99 s (29 atoms, 4×4×4 k-mesh) on 16 vCPUs, summing to 53 min.", "phono3py, harmonic phonons, after a fit of force constants to given forces (1 atom, 31,958 q-points): 4 s on 16 vCPUs (AMD EPYC).", "phono3py, phonon Boltzmann transport by relaxation times with three-phonon scattering, after a fit of force constants to given forces (1 atom, 31,958 q-points): 11 min on 16 vCPUs (AMD EPYC).", "Together these used 17 vCPU-hours."]}}